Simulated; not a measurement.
{"formula": "ScCrO3", "space_group": "P2_13", "property": "orbital make-up of the electronic states", "method": {"name": "r²SCAN+U (U = 1 eV on Cr), with Löwdin's projections of the states", "program": "our DFT code", "known_error": "In our tests on eleven compounds of Cr to Ni, VASP's U, which acts on other orbitals than our DFT code's, gave the d states 1 to 9 points more of the valence edge, in one made the lowest empty state another band's, and moved the d states' centre up by up to 0.4 eV and the anion's p down by up to 0.6 in the five where those were compared, while another choice of orbitals often changes a share by 10 to 60% of itself."}, "notes": ["Our DFT code projects the states on free atoms' orbitals, made orthogonal by Löwdin's method, and our own script averages over energy, so counts and shares are approximate.", "A shell's centre is the mean energy of the middle 80% of its filled states, over all its element's atoms, and its marks are the means around their 10% and 90% points. Its count includes its share of the bonds, so a formally empty shell has one too.", "What a shell has below the lowest energy that is counted, as in the 2s bands of N, O and F, is left out, so its count can be short.", "Energies are from the valence-band top, and states are counted down to −12 eV. A shell may have gaps between its marks, so its centre is a mean and needn't be a level. Weight in a distant band can pull a mark far out, and the centre too.", "The U lowers the filled states of the shell that it acts on and raises the empty ones, so these figures depend on its size.", "The shares of the highest filled and the lowest empty state are means over any states that are degenerate with them. Those within 0.3 eV can differ, since a flatter band nearby can outweigh that state.", "The rest of the states lies in shells that aren't named, such as most elements' outer s, or in no orbital, as between the atoms. Most metals' empty p shells aren't projected on, so their neighbours' counts and shares take in part of that weight.", "The d shell of Sc is wide enough to take in part of the neighbours' states, so its weight in the filled states can be too high.", "The remaining notes are on the crystal's structure and ground state.", "In our tests on oxides, the gap in r²SCAN with a U missed measured ones by 0.5 eV on average, and was about as often too wide as too narrow.", "r²SCAN+U can choose the wrong magnetic order, or give one to a crystal that really has none."], "caution": "The crystal's structure or ground state is in some doubt; see the notes after the results.", "structure": {"cell": {"a": 6}, "sites": [["Sc", "4a", 0.368, 0.368, 0.368], ["Cr", "4a", 0.0929, 0.0929, 0.0929], ["O", "12b", 0.0211, 0.277, 0.3625]], "relaxed_in": "r²SCAN+U (U = 1 eV on Cr)", "starting_structure": "a calculated one from the Alexandria database"}, "values": {"filled_shells": {"Sc 3d": {"electrons_per_atom": 1.2, "centre_eV": -3.38, "lower_mark_eV": -5.1, "upper_mark_eV": -1.3}, "Cr 3d": {"electrons_per_atom": 4.1, "centre_eV": -2.06, "lower_mark_eV": -4.8, "upper_mark_eV": -0.2}, "O 2p": {"electrons_per_atom": 5.0, "centre_eV": -3.06, "lower_mark_eV": -5.0, "upper_mark_eV": -1.2}}, "shares_within_0.3_eV_of_the_valence_band_top_percent": {"Cr 3d": 60, "O 2p": 34, "Sc 3d": 2, "the rest": 4}, "shares_within_0.3_eV_of_the_conduction_band_bottom_percent": {"Cr 3d": 71, "O 2p": 12, "Sc 3d": 8, "the rest": 9}, "shares_of_the_highest_filled_state_percent": {"Cr 3d": 57, "O 2p": 36, "Sc 3d": 2, "the rest": 4}, "shares_of_the_lowest_empty_state_percent": {"Cr 3d": 76, "O 2p": 12, "Sc 3d": 2, "the rest": 10}}, "ground_state": {"method": "r²SCAN+U", "program": "our DFT code", "energy_above_hull_meV_per_atom": 87, "magnetic_order": "antiferromagnetic"}, "notes_on_the_results": {"notes": ["The remaining notes are on the crystal's structure and ground state.", "Another structure of this formula, one from the Materials Project in space group Pnma, lies 63 meV per atom below the crystal."]}, "run_times": {"this_property": ["Our DFT code, r²SCAN+U single point with density of states (20 atoms, 100 k-points, 900-point k-mesh for the density of states, spin-polarised): 2.2 min on 16 vCPUs (AMD EPYC)."]}}